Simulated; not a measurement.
{"material": "amorphous B₃₇Al₂₉Ca₂₃Na₁₁ oxide", "family": "silicate glasses and oxynitrides", "design": {"base": "B", "second": "Na", "second_percent": 11, "third": "Al", "third_percent": 29, "fourth": "Ca", "fourth_percent": 23, "nitrogen": 0}, "nominal_atomic_percent": {"Al": 12.75, "B": 16.26, "Ca": 10.11, "Na": 4.84, "O": 56.04}, "method": "The learned potential PET-MAD-S 1.6 cooled 6 melts of about 99 atoms (starting temperature 3300 to 3900 K) at 91 to 110 K/ps, with its pressure corrected to DFT's, to 45% of their starting temperature, and then to 300 K in a few ps. r²SCAN+rVV10 then relaxed each glass's atoms and volume at 0 K. Springs kept the hot anions from pairing. So fast a quench leaves more disorder than a real glass has, and the composition may really crystallise or unmix. VASP then calculated the cells in r²SCAN+rVV10 at one k-point, without spin. A cell counts as relaxed if no force is over 0.15 eV/Å. A learned potential proposes how the ions follow a strain or a field, and directions in which it slides are pinned. That can leave one cell's modulus a fifth too high. The moduli are Voigt's averages, an upper bound. Neighbours are counted within 1.32 times the cation's usual distance to its three nearest anions, and their means are over the cations. The mean bond length averages each kind of bond's median. The formation energy is from the elements' crystals and molecules, whose runs had their own cutoff and k-meshes, with no correction. The electrons' responses are plain r²SCAN's. The spectrum is of independent electrons on a finer mesh, with the empty bands raised by HSE06's shift. Tauc's line is fitted where α is 30,000 to 200,000 per cm, and no gap is given where it ends well below the cells' lowest transitions. The index is at 633 nm, from ε∞ in a finite field, with that spectrum's dispersion.", "check_against_measurements": {"summary": "Against measurements on dense films and bulk glasses of oxides and oxynitrides, this method's mean error, and its root-mean-square error in a change, were: density 1% low and 5% (45 cases); Young's modulus 18% low and 21% (29 cases); index 1% high and 3% (34 cases); dielectric constant κ 3% low and 37% (76 cases); Tauc gap 13% low and 23% (31 cases, and 1 with no value). Over amorphous materials of all sorts, they were 1% high and 2% for 50 bond lengths, and 1% high and 13% for 53 coordination numbers. No formation energy or thermal conductivity was compared.", "properties": {"density": {"bar": "met", "least_change_taken_as_resolved": "12%"}, "Young's modulus": {"bar": "missed, with an error in a change of 21% (23% among films), against a bar of 11% and 64% for predicting no change", "least_change_taken_as_resolved": "26%"}, "refractive index": {"bar": "missed, with an error in a change of 4.1% among films, against a bar of 3.5% and 19% for predicting no change", "least_change_taken_as_resolved": "7%"}, "dielectric constant κ": {"bar": "missed, with an error in a change of 37% (45% among films), against a bar of 15% and 90% for predicting no change", "least_change_taken_as_resolved": "57%"}, "Tauc gap": {"bar": "missed, with an error in a change of 23%, against a bar of 9% and 39% for predicting no change", "least_change_taken_as_resolved": "26%"}, "mean bond length": {"bar": "missed, with an error in a change of 2.7% among films, against a bar of 2% and 22% for predicting no change", "least_change_taken_as_resolved": "4%"}, "mean coordination number": {"bar": "missed, with an error in a change of 13% (15% among films), against a bar of 10% and 69% for predicting no change", "least_change_taken_as_resolved": "17%"}}}, "density_g_per_cm3": {"mean": 2.59, "standard_error": 0.045, "cells": 6}, "youngs_modulus_gpa": {"mean": 64.541, "standard_error": 3.015, "cells": 6}, "refractive_index": {"mean": 1.599, "standard_error": 0.013, "cells": 4}, "static_dielectric_constant": {"mean": 7.167, "standard_error": 0.293, "cells": 4}, "tauc_gap_ev": {"mean": 6.08, "standard_error": 0.052, "cells": 4}, "mean_coordination": {"mean": 4.408, "standard_error": 0.07, "cells": 6}, "mean_bond_length_angstrom": {"mean": 1.961, "standard_error": 0.007, "cells": 6}, "formation_energy_ev_per_atom": {"mean": -2.939, "standard_error": 0.005, "cells": 6}, "reuss_lower_bound_on_youngs_modulus_gpa": 56.82, "neighbours": {"Al": {"O": {"number": 4.237, "median_distance_angstrom": 1.773}}, "B": {"O": {"number": 3.031, "median_distance_angstrom": 1.378}}, "Ca": {"O": {"number": 6.333, "median_distance_angstrom": 2.393}}, "Na": {"O": {"number": 5.483, "median_distance_angstrom": 2.387}}, "O": {"Al": {"number": 0.964, "median_distance_angstrom": 1.773}, "B": {"number": 0.88, "median_distance_angstrom": 1.378}, "Ca": {"number": 1.138, "median_distance_angstrom": 2.393}, "Na": {"number": 0.476, "median_distance_angstrom": 2.387}}}, "spectrum": {"note": "Near and below the gap it includes the defect states that so fast a quench leaves.", "photon_energy_ev": [5.1, 5.6, 6.1, 6.6, 7.1, 7.6, 8.1, 8.6, 9.1], "epsilon_2": [0.0, 0.005, 0.027, 0.103, 0.237, 0.458, 0.766, 1.198, 1.756]}, "notes_on_the_results": {"remarks": ["HSE06's highest filled and lowest empty levels at Γ, which may be a defect's, lie 5.84, 5.30, 5.62, 4.99 eV apart in the cells. It puts the six levels on each side of the gap 1.18 eV further apart, on average, than r²SCAN does.", "Tauc's line is fitted to the cells' mean r²SCAN spectrum of independent electrons, raised by that much, where α is 30,000 to 200,000 cm⁻¹. α first reaches 10,000 cm⁻¹ at 6.40 eV and 100,000 cm⁻¹ at 7.70 eV.", "The cells' own indices are 1.632, 1.582, 1.606, 1.575, and those cells' mean density is 2.591 g/cm³."]}, "run_times": ["melt and quench on the learned potential PET-MAD-S 1.6 (with VASP's single points, to correct its pressure), 6 runs (96 to 100 atoms): 6,639 to 7,620 s each on 4 vCPUs (AMD EPYC).", "r²SCAN+rVV10 relaxation in VASP, 6 runs (96 to 100 atoms): 427 to 1,472 s each on 16 vCPUs (AMD EPYC, Intel Xeon).", "r²SCAN response to a field in VASP, 4 runs (100 atoms): 1,043 to 1,818 s each on 16 vCPUs (AMD EPYC, Intel Xeon).", "r²SCAN+rVV10 force constants in VASP, 4 runs (100 atoms): 895 to 1,377 s each on 16 vCPUs (AMD EPYC, Intel Xeon).", "r²SCAN+rVV10 elastic constants in VASP, 6 runs (96 to 100 atoms): 1,303 to 2,467 s each on 16 vCPUs (AMD EPYC, Intel Xeon).", "HSE06 levels in VASP, 4 runs (100 atoms): 169 to 183 s each on 16 vCPUs (AMD EPYC).", "r²SCAN optical spectrum in VASP, 4 runs (100 atoms): 666 to 935 s each on 16 vCPUs (AMD EPYC)."]}